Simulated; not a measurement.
{"formula": "CuAg8Ga2", "space_group": "C2/m", "property": "relaxed structure and formation energy", "method": {"name": "r²SCAN", "program": "dft", "known_error": "On alloys and other crystals with few anions or none in our tests, it missed measured formation enthalpies by 0.05 eV per atom and volumes by 1.5% on average. Its competing phases and elements may have used any of our builds. Put on one zero, their energies agreed within 0.13 meV per atom in nine of ten, but about one magnetic run in fifty ended in another state."}, "notes": ["A learned potential took the relaxation's first steps, and DFT finished it. No distortion of lower symmetry was looked for, except any that an order of spins or orbitals brings, so the crystal may be unstable against one.", "The hull is built from a list of measured and predicted phases of these elements, in the same method. Most of those were relaxed by a learned potential and then loosely by DFT, which in a few left the potential's cell as it was.", "In our tests the cohesive energies of 22 transition metals missed by 0.4 eV per atom on average, and a compound carries its elements' errors in proportion.", "The states at the Fermi level are averaged over about 0.1 eV.", "A label such as Ag1 counts that element's sites, in the structure's order.", "The formation energy is relative to fcc Cu, fcc Ag and α-Ga.", "Our list of phases has no other structure of this formula, so none was compared."], "structure": {"cell": {"a": 14.391, "b": 4.123, "c": 6.402, "beta": 106.81}, "sites": [["Cu", "2a", 0, 0, 0], ["Ag", "4i", 0.0925, 0, 0.4504], ["Ag", "4i", 0.1784, 0, 0.9199], ["Ag", "4i", 0.362, 0, 0.8085], ["Ag", "4i", 0.4543, 0, 0.2651], ["Ga", "4i", 0.2766, 0, 0.356]], "relaxed_in": "r²SCAN", "before_relaxation": {"source": "a calculated one from the Alexandria database", "space_group": "C2/m", "cell": {"a": 14.568, "b": 4.214, "c": 6.468, "beta": 106.99}, "sites": [["Cu", "2a", 0, 0, 0], ["Ag", "4i", 0.0923, 0, 0.4505], ["Ag", "4i", 0.1786, 0, 0.9201], ["Ag", "4i", 0.3614, 0, 0.8076], ["Ag", "4i", 0.4543, 0, 0.2645], ["Ga", "4i", 0.2765, 0, 0.3577]]}}, "values": {"formation_energy_eV_per_atom": 0.039, "energy_above_hull_meV_per_atom": 66, "cohesive_energy_eV_per_atom": 2.92, "band_gap_eV": 0.0, "states_at_fermi_level_per_eV_per_atom": 0.27, "unenhanced_sommerfeld_coefficient_mJ_per_K2_per_mol_of_atoms": 0.63, "density_g_per_cm3": 9.74, "volume_Å3_per_atom": 16.53, "magnetic_order": "none", "dimensions_of_bonding": 3, "is_polar": false, "nearest_neighbours_Å": {"Ag–Ga": 2.74, "Cu–Ag": 2.76}, "neighbours": {"Cu": "12 Ag at 2.76 to 2.88 Å [cuboctahedron]", "Ag1": "1 Cu at 2.81 Å, 3 Ga (2 at 2.83 and 1 at 2.88 Å) and 8 Ag at 2.84 to 2.95 Å [cuboctahedron]", "Ag2": "3 Ga (1 at 2.74 and 2 at 2.91 Å), 1 Cu at 2.76 Å and 8 Ag at 2.83 to 2.93 Å [cuboctahedron]", "Ag3": "3 Ga (1 at 2.80 and 2 at 2.85 Å), 7 Ag at 2.82 to 2.93 Å and 2 Cu at 2.88 Å [cuboctahedron]", "Ag4": "1 Ga at 2.78 Å, 9 Ag at 2.82 to 2.95 Å and 2 Cu at 2.86 Å [cuboctahedron]", "Ga": "10 Ag at 2.74 to 2.91 Å and 2 Ga at 3.01 Å [cuboctahedron]"}, "shortest_distances_of_other_pairs_Å": {"Cu–Ga": 3.97}, "lowest_mixture_of_other_formulas": [{"formula": "Ag", "share_of_atoms": 0.727}, {"formula": "CuGa2", "space_group": "Fm-3m", "share_of_atoms": 0.273, "formation_energy_eV_per_atom": -0.099, "structure_is_by_analogy": true}], "energy_above_that_mixture_meV_per_atom": 66}, "notes_on_the_results": {"notes": ["The CuGa₂ in the mixture lies 21 meV per atom below a measured form, which is in space group P4/mmm (COD 1524302).", "No lower state came from starting with parallel spins."]}, "run_times": {"relaxation_and_ground_state": ["The learned potential PET-MAD, first guess at the structure, which DFT may not use (11 atoms): 9 s on 4 vCPUs (AMD EPYC).", "r²SCAN single point, 2 runs (11 atoms): 27 s (200 k-points, light settings) and 33 s (72 k-points, spin-polarised) on 4 vCPUs (Intel Xeon).", "r²SCAN single point, 3 runs (11 atoms): from 9 s (200 k-points, spin-polarised, light settings) to 18 s (540 k-points) on 16 vCPUs, summing to 41 s.", "r²SCAN relaxation, 2 runs (11 atoms, 5 steps): 15 s (225 k-points) and 25 s (540 k-points) on 16 vCPUs.", "r²SCAN single point with band energies (11 atoms, 240 k-points, bands at 366 k-points): 18 s on 16 vCPUs (Intel Xeon).", "Together these used 31 vCPU-minutes."]}}